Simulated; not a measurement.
{"formula": "CaBi3Ru4O14", "space_group": "C2", "property": "magnetic moments under pressure", "method": {"name": "r²SCAN, from cells of slightly less and more volume with the shape and atoms relaxed, at 0 K", "program": "dft", "known_error": "In our tests of r²SCAN on three strongly magnetic metals, the net moment's fall with pressure was within 12% of the measured one in two of them, but three times too small in YFe₂, and in 29 crystals whose d ln m/d ln V was 1 or more, another meta-GGA found no magnetic order in half, and typically differed by a factor of two in the rest."}, "notes": ["The values leave out spin–orbit coupling.", "The remaining notes are on the crystal's structure and ground state.", "Without a U, r²SCAN can turn an insulating oxide or halide with moments into a metal.", "The magnetic orders were compared without spin–orbit coupling, which is strong on Ru, and can change which is lowest.", "r²SCAN can give a metal moments that are too large, or that the real one lacks, and can choose the wrong order."], "caution": "The crystal's structure or ground state is in some doubt; see the notes after the results.", "structure": {"cell": {"a": 12.572, "b": 7.291, "c": 7.257, "beta": 125.1}, "sites": [["Ca", "2a", 0, 0, 0], ["Bi", "2b", 0, 0.9947, 0.5], ["Bi", "4c", 0.2415, 0.2641, 0.9897], ["Ru", "2a", 0, 0.5051, 0], ["Ru", "2b", 0, 0.5045, 0.5], ["Ru", "4c", 0.2496, 0.7546, 0.4991], ["O", "4c", 0.0773, 0.5009, 0.8264], ["O", "4c", 0.1234, 0.7057, 0.5739], ["O", "4c", 0.1238, 0.0066, 0.8774], ["O", "4c", 0.1255, 0.3056, 0.5788], ["O", "4c", 0.1281, 0.7007, 0.1776], ["O", "4c", 0.1288, 0.3086, 0.1762], ["O", "4c", 0.1715, 0.0045, 0.4258]], "relaxed_in": "r²SCAN", "starting_structure": "a guess, made by putting other elements into another crystal's structure, and relaxing or resizing it with learned potentials"}, "values": {"log_moment_slope_with_log_volume": null, "hydrostatic_bulk_modulus_GPa": null}, "ground_state": {"method": "r²SCAN", "program": "dft", "energy_above_hull_meV_per_atom": 0, "magnetic_order": "ferrimagnetic", "kind_of_order_is_decided_in_this_method": false}, "notes_on_the_results": {"notes": ["Under pressure the structure rearranges, with atoms moving by up to 0.15 Å, so the numbers that follow may be far off, and don't count as results. With 2% less and more volume (steps of 0.02 in ln V), and the shape and atoms relaxed, in the same magnetic order, the pressure changes by +3.32 and −2.71 GPa, which is a bulk modulus of 151 GPa. Each 1% of volume changes a by 0.35%, b by 0.33% and c by 0.34%, and the angles too. The integral of the spin density's size, which is 0.30 μB per atom, changes by −4.59% when squeezed and by +2.80% when stretched, so d ln m/d ln V is 1.85. The net moment changes by +0.101 and −0.029 μB per formula unit.", "The remaining notes are on the crystal's structure and ground state.", "The crystal's relaxation began in space group P1 with 22 atoms in the primitive cell, and ended within 0.03 Å of the higher symmetry of space group C2.", "The magnetic order is undecided, since the lowest states are too close to rank with confidence."]}, "run_times": {"this_property": ["r²SCAN relaxation in a fixed cell, 11 runs (22 atoms, 7×7×7 k-mesh, spin-polarised): from 5.7 min to 26 min (both of those: 8 steps) on 16 vCPUs, summing to 2.9 h."]}}